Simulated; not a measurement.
{"step": "Al(C2H5)3* → Al(C2H5)2* + C2H5*", "covered_by": "C2H5*, 4 in the cell, or 4.0 a nm²", "face": "RhAl(110)", "about": "Part of a network of reactions for the thermal atomic layer deposition of RhAl on itself. The slab was cut from the crystal at rev-vdW-DF2's lattice (a = 2.990 Å), and is 6.4 Å thick, with its lowest 50% of atoms held and Al and Rh outermost. In rev-vdW-DF2 it had the lowest surface energy of 8 endings of 5 low-index faces that aren't polar, each in its smallest cell, at chemical potentials midway between those of the film's equilibria with its two neighbouring solids. In rev-vdW-DF2's tests of this slab with Cl, CO and an adatom, a finer k-mesh than the energies' moved an energy of adsorption by up to 0.04 eV (2.3%), a wider cell (where the site was the same) by 0.009 eV (0.5%), and more held layers by 0.06 eV (3.7%), where the percentages are of those energies' mean size.", "method": "Plane-wave PAW DFT in our DFT code. rev-vdW-DF2 made the structures and vibrations, from starts that learned potentials proposed, and r²SCAN+rVV10, optB88-vdW and RPBE are single points on those structures. optB88-vdW is close kin to rev-vdW-DF2, so their agreement shows little. RPBE has no dispersion, so it binds large fragments too weakly, to the slab and to each other. A star marks what is adsorbed. Energies are electronic, with no zero-point energy unless they say so. PET-MAD ran with D3 dispersion. The slab is Al32Rh32, with its lowest 32 atoms held, in a cell of 1.01 nm² by 25 Å, with a dipole correction. Its k-mesh is 2×2 shifted for structures and 3×3 for energies, which are extrapolated from a Gaussian smearing of 0.2 eV. Each energy had a search for lower electronic states. rev-vdW-DF2's also tested for a magnet, and the other methods have spin only where it found one. In a bond or a structure the slab's atoms are marked (s) and the layer's (l), and z is from the slab's highest atom under the layer alone. Atoms count as bonded within 1.22 times the sum of their covalent radii plus 0.1 Å, and hollows of different stacking aren't told apart. Wavenumbers are with the slab held still, so by the reduced mass the stretch of a bond to one of its atoms is too low, by up to about half where that atom is much the lighter. The layer is held still too, so the stretch of a heavy atom's bond to one of its light atoms can be several times too low. The layer's copies are spectators, and whatever the equation names is added to them. Every structure has that same count, which stay whole on the slab but are arranged anew, and its energy is taken against the layer alone, as its own search arranged it, which needn't be the lowest way. What is added can squeeze the spectators into the rest of a small cell, which can cost more than on a wide face at this coverage. Only a metal atom that is added, bare or in a complex, may bond to spectators, and not if one of its ligands is their like. Any other bond to one counts as another species, and so as another step. Whether such a layer would form, or last at a process's temperature, isn't tested here. Each reactant and product is at its lowest found, in a cell of its own with the whole layer. But Al(C2H5)3* was sought by landing the free molecule, so a lower form may lie behind a barrier. A path may pass through such a form, and the values still count from the given one.", "the_layer_alone_in_rev-vdW-DF2": {"copies_by_their_bonds": {"C to 1 Rh": 4}}, "search": "The learned potential PET-MAD began 18 scans and 40 guesses with the bonds half made, tried tops in 80 further arrangements of the spectators, and refined the lowest. DFT tried 3 of its lowest paths, and a lower one may exist. Moves between sites, of the spectators too, are taken to be faster than the step.", "known_errors": ["Against 15 barriers of small molecules on Ru, Rh, Ir and NiAl, derived from measurements (three are those of functionals that match molecular beams, one of them RPBE), the mean absolute error was 0.41 eV (46% of the mean size) in rev-vdW-DF2, 0.50 (55%) in r²SCAN+rVV10, 0.35 (39%) in optB88-vdW and 0.16 (18%) in RPBE. On average rev-vdW-DF2 put the 7 from the gas 0.56 eV (77%) too low, the 5 splittings on the surface 0.29 eV (31%) too low and the 3 recombinations 0.28 eV (22%) too high. In rev-vdW-DF2, 29 differences between them of over 0.2 eV (0.87 on average) were 58% off, and 86% had the right sign. So rev-vdW-DF2 missed our pass mark (0.2 eV and 25%, with differences under 50% off and 85% right in sign). RPBE met it. Trends between faces are barely tested. No measured case had a halogen, a precursor or a large ligand, or was on Mo or a silicide.", "In all 26 whole reactions that were checked against tabulated enthalpies (of metal halides, carbonyls and RuO₄), all four methods put the way from the gaseous precursor to the film too far uphill, by a mean 1.6 to 1.9 eV a molecule (47% to 57% of the mean size). Their spread doesn't show this error, and how it's shared among the steps is unknown.", "That check is of clean faces. Among spectators only two values were checked, water's binding among O on Ru and CO's barrier to burning among O on Rh (with 0.44 of a layer, against the measured 0.5), and the mean absolute error was 0.18 eV (20% of the mean size) in rev-vdW-DF2, 0.33 (37%) in r²SCAN+rVV10, 0.18 (21%) in optB88-vdW and 0.27 (30%) in RPBE. These are too few for a pass.", "A lower arrangement may exist. A fragment that is no step's reactant has seldom had such a start.", "Of 161 random states and tops on covered faces, a search twice as long from another seed found one lower by over 0.1 eV for 29 (18%), by 1.12 eV at most, and only a higher one for 25. It found one for 1 of the 2 that had none.", "In 14 random cases with no spin in the narrower cells, VASP's r²SCAN+rVV10 gave the saddles' heights over their two ends within 0.008 eV of this program's on average (1.0% of their mean size), and 0.04 eV at worst."], "outcome": "The top is a saddle that was converged on DFT's forces, with a negative curvature along its mode. DFT relaxations from its two sides gave the structures before and after it. Those could stop at 0.05 eV/Å, so either may be a shelf and no true minimum. The saddle's mode hardly changes the reacting Al–C distance, so it's mainly another motion, such as a turn, a slide or an approach to the slab.", "top_above_the_reactants_eV": {"covered": {"r²SCAN+rVV10": 0.65, "optB88-vdW": 0.79, "RPBE": 0.84}, "clean": {"r²SCAN+rVV10": 0.14, "optB88-vdW": 0.29, "RPBE": 0.36}}, "top_above_the_free_molecule_eV": {"covered": {"r²SCAN+rVV10": -0.76, "optB88-vdW": -0.37, "RPBE": 2.32, "signs": "differ, but only by RPBE's"}, "clean": {"r²SCAN+rVV10": -1.84, "optB88-vdW": -1.43, "RPBE": 0.2}}, "rise_of_the_top_from_the_clean_face_eV": {"r²SCAN+rVV10": 1.08, "optB88-vdW": 1.05, "RPBE": 2.12, "signs": "agree"}, "entrance": "PET-MAD pressed the molecule through the layer onto the slab and lifted it off in several ways, and DFT relaxed only the highest point of the lowest one or two, with the height of its centre held and springs that keep its bonds from stretching far, which can raise it. A point whose layer then moved by over 0.8 Å is passed over, so the easiest way in may be lower. It lay 4.5 Å from the slab, and at -0.02 eV against the free molecule in rev-vdW-DF2. So no clear barrier over the gas was seen, but the potential may hide one further in. The layer moved by up to 0.3 Å in that relaxation, so a point further in may lie higher.", "rates": {"about": "By transition-state theory, at kT/h over the highest in free energy of the top and the two sides, with no tunnelling, diffusion or count of equivalent paths. Where two fragments meet, a constant is per site, and is to be multiplied by both coverages. The adsorbate's atoms vibrate harmonically on a rigid slab, with imaginary modes and those under 50 cm⁻¹ raised to that, which understates the entropy of what is loosely bound. They leave out the layer's own vibrations and the entropy of its arrangements. The products apart have no energy here, so no rise to them is counted.", "°C": [200, 300, 400], "forward": {"rev-vdW-DF2_zero_point_change_to_the_top_eV": 0.0, "rev-vdW-DF2_prefactor_over_the_top_at_300_°C_per_s": "2.2e+12", "log10_rate_constant_per_s": {"rev-vdW-DF2": [4.5, 5.9, 6.9], "r²SCAN+rVV10": [5.5, 6.7, 7.5], "optB88-vdW": [4.0, 5.4, 6.5], "RPBE": [3.4, 5.0, 6.1], "range": [2.1, 1.7, 1.4], "range_without_RPBE": [1.5, 1.3, 1.0]}}, "from_the_gas": {"about": "Of an ideal gas that is trapped at every collision, and then either leaves or takes this step, on 15 sites a nm². It assumes a free way to where the path begins, which may be a ready hole in the layer, so the real chance may be orders of magnitude lower.", "collisions_per_site_and_s_at_10_Pa": [7600.0, 6900.0, 6300.0], "log10_chance_per_collision_if_the_way_in_is_free": {"rev-vdW-DF2": [-4.6, -5.1, -5.5], "r²SCAN+rVV10": [-0.8, -1.9, -2.7], "optB88-vdW": [-4.8, -5.3, -5.6], "RPBE": [-33.5, -29.0, -25.8], "range": [32.7, 27.1, 23.1], "range_without_RPBE": [4.0, 3.4, 2.9]}}}, "in_rev-vdW-DF2": {"apart": {"Al(C2H5)3*": "Al to 2 Al and 2 Rh; C to 1 Rh"}, "along_the_path": {"before": {"eV_against_the_top_on_the_structures_mesh": -0.17, "parting_Al1–C2_Å": 2.02, "bonded": "Al to 1 Rh"}, "top": {"eV_against_the_top_on_the_structures_mesh": 0.0, "parting_Al1–C2_Å": 2.16, "bonded": "Al to 1 Al and 2 Rh; C to 1 Rh"}, "after": {"eV_against_the_top_on_the_structures_mesh": -0.43, "parting_Al1–C2_Å": 3.31, "bonded": "Al to 1 Rh; C to 1 Rh"}}, "at_the_top": {"bonds_to_the_slab_Å": {"Al1–Rh(s)": [2.6, 2.97], "Al1–Al(s)": [3.03], "C2–Rh(s)": [2.47]}, "own_bonds_Å": {"Al1–C2": 2.16, "C2–C5": 1.54, "Al1–C9": 2.03, "C9–C12": 1.54, "Al1–C16": 2.03, "C16–C19": 1.53}, "bader_charge_e": 0.12, "bader_charges_e": {"Al1": 2.11, "C2": -0.59, "C5": 0.03, "C9": -0.59, "C12": 0.02, "C16": -0.61, "C19": 0.03}, "work_function_eV": {"the_layer_alone": 4.43, "with_it": 4.41}, "wavenumbers_cm-1": "80i 72 85 90 111 131 144 158 189 192 201 229 236 256 264 285 305 314 352 408 520 549 592 663 886 902 914 929 940 967 974 978 984 1101 1143 1150 1167 1204 1214 1348 1352 1355 1373 1395 1402 1436 1437 1446 1447 1449 1455 2854 2897 2904 2907 2918 2929 2941 2951 2954 2959 2976 2993 2998 3018 3026", "to_the_nearest_spectators_Å": ["H17–H(l) 1.87", "H4–H(l) 1.96", "H10–H(l) 2.03"], "structure_Å": "Al1 0.00 0.00 2.33; C2 1.35 1.66 2.60; H3 0.47 2.13 3.08; H4 1.80 2.54 2.08; C5 2.34 1.14 3.65; H6 2.73 0.13 3.43; H7 1.85 1.07 4.63; H8 3.21 1.80 3.77; C9 0.39 -1.30 3.83; H10 1.34 -1.84 3.76; H11 0.49 -0.67 4.73; C12 -0.75 -2.31 4.06; H13 -1.04 -2.82 3.12; H14 -1.66 -1.81 4.43; H15 -0.49 -3.09 4.79; C16 -1.80 0.62 3.01; H17 -2.30 -0.36 2.98; H18 -2.42 1.25 2.35; C19 -1.83 1.16 4.45; H20 -1.27 2.10 4.55; H21 -1.39 0.44 5.15; H22 -2.86 1.36 4.80; Al(s) -1.29 1.49 0.03; Rh(s) 1.36 1.47 0.14; Rh(s) -0.33 -0.92 -0.09; H(l) -4.12 -0.54 2.62; H(l) 2.86 3.76 3.18; H(l) 2.64 -1.70 2.20"}}, "notes": ["In RPBE the reactant lies above the free molecule at this structure, so barriers and rates from that state mean little there."], "doubts": ["Some of these results are doubtful; see the notes after them."], "notes_on_the_results": {"doubts": ["On PET-MAD 9 of 56 starts of Al(C2H5)3* broke up, so it may split where it reaches the slab, as most of those starts put it in a ready hole in the layer. Its state is only the lowest that stayed whole."]}, "run_times": ["a search for a fragment's layers with the learned potential PET-MAD (148 atoms): 6,263 s on 16 vCPUs (AMD EPYC).", "anneals by molecular dynamics, and relaxations with a learned potential, and not DFT (92 atoms): 161 s on one shared H100.", "relaxations with a learned potential, and not DFT (92 atoms): 2 s on one shared H100.", "rev-vdW-DF2 relaxation of a slab in our DFT code, 5 runs (92 atoms): 83 to 203 s each on 16 vCPUs (AMD EPYC).", "rev-vdW-DF2 single point on a slab in our DFT code, with a search for lower electronic states, 3 runs (92 to 114 atoms): 28 to 384 s each on 16 vCPUs (Intel Xeon).", "a search for a fragment's poses with the learned potential PET-MAD (86 atoms): 1,067 s on 16 vCPUs (AMD EPYC).", "a search for a step's saddles with the learned potential PET-MAD, 2 runs (86 to 114 atoms): 948 to 2,189 s each on 16 vCPUs (AMD EPYC).", "a search for a fragment's poses among spectators with the learned potential PET-MAD (114 atoms): 1,785 s on 16 vCPUs (Intel Xeon).", "rev-vdW-DF2 search for a saddle and its ends in our DFT code, with the learned potential PET-MAD choosing the steps (114 atoms): 817 s on 16 vCPUs (Intel Xeon).", "r²SCAN+rVV10 single point on a slab in our DFT code, with a search for lower electronic states, 2 runs (92 to 114 atoms): 104 to 132 s each on 16 vCPUs (AMD EPYC).", "optB88-vdW single point on a slab in our DFT code, with a search for lower electronic states, 2 runs (92 to 114 atoms): 36 to 48 s each on 16 vCPUs (AMD EPYC).", "RPBE single point on a slab in our DFT code, with a search for lower electronic states, 2 runs (92 to 114 atoms): 42 to 86 s each on 16 vCPUs (AMD EPYC, Intel Xeon).", "rev-vdW-DF2 force constants of an adsorbate by finite differences in our DFT code, 4 runs (114 atoms): 302 to 918 s each on 16 vCPUs (AMD EPYC, Intel Xeon)."]}